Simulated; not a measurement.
{"formula": "YMgPt4Al2", "space_group": "R-3m", "property": "electric field gradients and quadrupole couplings", "method": {"name": "r²SCAN", "program": "dft", "known_error": "In our tests on 74 crystals, 83 quadrupole couplings of various elements lay typically 10% from the measured ones, and within 25% four times in five, though small ones can be far off."}, "notes": ["Spin–orbit coupling is left out, which can move the gradients at and beside Pt. In our tests it moved some heavy elements' by next to nothing, and Bi's in Bi₂Se₃ by over half."], "caution": "Some of these results are doubtful; see the notes after them.", "structure": {"cell": {"a": 4.289, "c": 25.534}, "sites": [["Y", "3a", 0, 0, 0], ["Mg", "3b", 0, 0, 0.5], ["Pt", "6c", 0, 0, 0.1311], ["Pt", "6c", 0, 0, 0.4004], ["Al", "6c", 0, 0, 0.24]], "relaxed_in": "r²SCAN", "starting_structure": "a calculated one from the Alexandria database"}, "values": {"sites": null}, "ground_state": {"method": "r²SCAN", "program": "dft", "energy_above_hull_meV_per_atom": 84, "magnetic_order": "none"}, "notes_on_the_results": {"notes": ["The gradients are for atoms at rest. Vzz is the tensor's principal value of largest size, in 10²¹ V/m², and η its asymmetry. A site's number counts its element's sites in the structure's order. None is given as a value, since a gradient at Pt didn't settle.", "The gradient at Pt1 didn't settle, since its Vzz of about −0.48 changes by 0.13 on a coarser mesh of k-points.", "At Pt2, Vzz = +9.06 along c (towards a neighbouring Mg) and η = 0.", "By Löwdin's projections, Pt2's d orbitals hold 9.13 electrons, and dxy + dx²−y² − (dxz + dyz)/2 − dz² is −0.15, with z along the axis of Vzz. These counts move charge from anions to cations, so they compare only between sites with like neighbours, and to about 0.03 electron. A positive imbalance makes Vzz more positive, but uneven p orbitals, which aren't counted, often outweigh it.", "Vzz at other sites: Y −3.13, Mg −0.12, Al +2.23.", "At another element's site that isn't called unsure, a coarser mesh of k-points may change the gradient by up to a quarter, or by 0.04 × 10²¹ V/m² where it is small."]}, "run_times": {"this_property": ["r²SCAN single point with electric field gradients (8 atoms, 3,200 k-points, 800 eV cutoff): 13 s on 16 vCPUs (AMD EPYC).", "r²SCAN single point with electric field gradients (8 atoms, 1,350 k-points, 800 eV cutoff): 71 s on 4 vCPUs (Intel Xeon).", "r²SCAN single point (8 atoms, 722 k-points): 10 s on 4 vCPUs (AMD EPYC).", "Together these used 8.9 vCPU-minutes."]}}